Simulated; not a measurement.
{"formula": "PbTaSe2", "space_group": "P-6m2", "property": "relaxed structure and ground state", "method": {"name": "vdW-DF2", "program": "VASP 6.6.1", "in_general": "The crystal is relaxed with density functional theory in VASP, a plane-wave PAW code, using vdW-DF2, a nonlocal van der Waals functional, with spin. DFT starts from a learned potential's guess (PET-MAD or PET-OMat) where that lies near the starting structure, and from the starting structure too where the guess goes far. A few collinear magnetic orders are tried wherever a moment survives, and the relaxation keeps the starting symmetry unless such an order lowers it. All this is at 0 K, for perfectly ordered crystals, without zero-point energy, spin–orbit coupling or a Hubbard U. VASP gives the energies, forces and stresses, and our own optimiser moves the atoms and the cell, with the stress corrected for the finite cutoff."}, "structure": {"cell": {"a": 3.602, "c": 9.762}, "sites": [["Pb", "1a", 0, 0, 0], ["Ta", "1d", "1/3", "2/3", 0.5], ["Se", "2g", 0, 0, 0.3277]], "relaxed_in": "vdW-DF2", "starting_structure": "a measured one from the Crystallography Open Database", "before_relaxation": {"space_group": "P-6m2", "cell": {"a": 3.44, "c": 9.35}, "sites": [["Pb", "1a", 0, 0, 0], ["Ta", "1d", "1/3", "2/3", 0.5], ["Se", "2g", 0, 0, 0.31]]}}, "values": {"volume_Å3_per_atom": 27.42, "density_g_per_cm3": 8.27, "formation_energy_eV_per_atom": -0.599, "band_gap_eV": 0.0, "magnetic_order": "none"}, "measured": ["Measured at an unlisted temperature: a = 3.440 Å and c = 9.350 Å (Physica B and C (Netherland) 99, 121, 1980; COD 1537921). The relaxed volume is 14.5% larger. In the measured cell, the relaxed fractional coordinates put every atom within 0.17 Å of its measured place. One Pb atom's 2 nearest Se in the measured crystal lie at a mean of 2.90 Å, and in the relaxed one the same atoms lie at a mean of 3.20 Å. Either the calculation or the measurement may be at fault, since published coordinates are often much less sure than the cell."], "notes_on_the_results": {"notes": ["Relaxed PbTaSe₂: space group P-6m2, 4 atoms in the primitive cell, 27.42 Å³ per atom, 8.27 g/cm³", "Neighbours: Pb has 2 Se at 3.20 Å (180° apart) and 6 Pb at 3.60 Å. Ta has 6 Se at 2.67 Å and 6 Ta at 3.60 Å [TaSe₆ trigonal prism]. Se has 3 Ta at 2.67 Å and 1 Pb at 3.20 Å.", "DFT ends in this structure both from the starting structure and from a learned potential's guess.", "Formation energy: −0.599 eV per atom, from fcc Pb (space group Fm-3m), bcc Ta (space group Im-3m) and trigonal Se (space group P3_121).", "Magnetism: no moments. No lower state came from starting with parallel spins.", "Band gap (vdW-DF2): none, so it is a metal. The density of states at the Fermi level, averaged over about 0.1 eV, is 0.57 per eV per atom."]}, "run_times": {"this_calculation": ["VASP, vdW-DF2 single point, 4 runs (4 atoms, light settings): from 23 s (324 k-points) to 73 s (324 k-points, spin-polarised) on 16 vCPUs (Intel Xeon), summing to 2.6 min.", "The learned potential PET-OMat, finite-difference Hessian to precondition DFT's relaxation, 3 runs (4 atoms): 7 s each on 4 vCPUs (Intel Xeon), summing to 21 s.", "VASP, vdW-DF2 relaxation, 3 runs (4 atoms): from 74 s (243 k-points, 3 steps) to 2.5 min (1,350 k-points, 3 steps) on 16 vCPUs, summing to 5.1 min.", "VASP, vdW-DF2 single point with band energies (4 atoms, 484 k-points, bands at 120 k-points): 57 s on 16 vCPUs (Intel Xeon).", "Together these used 2.3 vCPU-hours."]}}